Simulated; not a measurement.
{"film": "amorphous In–Hf oxide (In:Hf = 5:1)", "defect": "a proton", "series": "Protons in whole cells of amorphous oxides, from film to film", "method": "Plane-wave PAW DFT in our DFT code, at the one k-point (¼, ¼, ¼) and at the film's own fixed lattice. r²SCAN found the structures, with the middle of a smooth cutoff at 330 eV in the searches and then at 540 eV. HSE06, DD-PBE0 and HISS are single points at those structures, at 510 eV. DD-PBE0 has 1/ε∞ = 0.243 of exact exchange, by the film's calculated ε∞, and HISS is a double range-separated hybrid. An even number of electrons was relaxed without spin, and then tested for a lower magnetic state in r²SCAN, but not in the hybrids. \"HSE06, relaxed\" has each structure converged again in HSE06. The search alone was at the k-point (½, ½, ½). A site is named by the metals about its O in the perfect film. The proton was relaxed from three starts on every O, and from more on the lower ones, with no anneal of the film. The hydride was relaxed in holes throughout the cell, and again about the lowest. A minimum or a hop wasn't kept if its atoms that move over 0.5 Å are 20 or more, and form a chain across the cell, and so join their own images. A glass can relax for good when it's disturbed. So at low or limiting minima the defect was undone and the film relaxed, and any gain of over 0.05 eV was added back there, and at each minimum that is nearer to that film than to the first. That test can miss a gain, so a low site may still owe some of its depth to one. It can also find a gain that a form hadn't taken, which puts that form too high. H⁻ was also searched at a few single sites of the same cell, at (¼, ¼, ¼) and with its hops. The lowest of those forms count too where, after tests for a chain and for a gain, they lie clearly under the others in r²SCAN or in a hybrid's single point. At −1, H was also searched throughout the cell as a hydroxyl beside two electrons that metals trap, mostly by drawing two metals together as the O between them made way, or by making room for a lone pair on any Sn, Sb or Ge. That search was at (¼, ¼, ¼), and passed over any form whose undoing left the glass itself lower. Each such form has its own correction for images. It had no hops, so how fast it arises is unknown. Hops between those minima were then tried in rounds, the likeliest to carry the flow first, by nudged elastic bands or from guessed saddles, and each saddle was converged and relaxed down both sides. It gets the lesser of their gains, and lies no lower than either. A converged elastic band also joins its own ends, at its top, and a low one that failed to was run longer, with twice the images. A band can step over a narrow saddle or a gain, or pass through a minimum or a hop that spans the cell, and so may join its ends too low. The search paired only minima whose O lie within 3.5 Å in the perfect film, and tried at most two hops between two O. But the film can shift two O together, so a last stage also allowed pairs whose O lie further apart, and any hop that was guessed to be low. It tried those that were likely to lower the way across, in up to six rounds. The long-range barrier is the top of the lowest way that was found from a site to its own periodic image, over the cell's lowest site, without the zero-point energy. The diffusivity D is that of one defect in equilibrium on the whole periodic network, as the mean of three axes. The search aims at the lowest way in any direction, so D is often that of one channel, which repeats from cell to cell. Rates are from harmonic transition-state theory with quantum modes and no thermal expansion, times Skodje and Truhlar's tunnelling factor for a parabolic barrier. A prefactor is one saddle's rate divided by exp(−barrier/kT), so it includes the zero-point energy, which the barrier leaves out. Every method's rate has r²SCAN's prefactor, in which any other mode within 15 cm⁻¹ of zero counts as 15. The modes are the whole cell's, at the search's settings. A site's share of the time includes its vibrations' free energy, and a rate from the lowest site counts only for that site's share. Only the sites and saddles that matter most were converged at 540 eV, and have their own hybrids and modes. The rest keep the search's energies, moved as those moved on average, though a hybrid can reorder them by a few tenths of an eV. A step's free energy is never taken as lower than that of either end. Where unconverged minima more than halved D in that way, the weightiest were converged too. A missed hop would make D too low, and a missed deeper site too high. A real film also has rarer and deeper sites than one cell, and other defects that trap, so fewer defects should move more slowly there. A formation energy has the Fermi level at the same method's conduction edge, with the atoms at rest, counts O from ½O₂ and H from ½H₂, and has Kumagai and Oba's correction for a charge's images, as the mean over the cell's converged structures at that charge. The level is the Fermi level at which the lowest forms that were found at the two charges tie, wherever they lie in the cell. It's counted from that edge, so one in the gap is negative. D at the edge is for the Fermi level at the conduction edge, if the proton freely becomes the cell's lowest hydride or, where that was searched, its lowest hydroxyl beside two trapped electrons, which are assumed not to move. It counts H's own three modes in each. A hydride can in fact hop, which may raise it by several decades where the (+1/−1) level is in the gap, while a lower form at −1 would lower it. A metal counts as bonded to O and to H within 2.65 and 2.45 Å for In and 2.75 and 2.45 Å for Hf. A bond to O is broken or made if it passes that by 0.15 Å on both sides.", "film's_making": "The film is modelled by 6 cubic and periodic cells of 155 atoms, with no surface and no hydrogen of their own. They're fully oxidised (In at +3, Hf at +4), so no cation dopes them, and they have no carriers. A learned potential cooled each from a melt, at 30 K/ps from 1,900 to 700 K, at no pressure. Its cations began mixed at random, and cells so small can't show whether they would separate. 5 more of this film's cells were dropped for beginning to crystallise. r²SCAN relaxed the cells to zero pressure, though a cube keeps a shear stress, mostly of 1 to 2 GPa, and aged them: it put a vacancy (neutral, and +2) or a proton at each O, or a hydride beside each metal atom, relaxed, undid that and relaxed again, and kept forms that were over 0.04 eV lower with no O–O or metal–metal bond. A wider search can still find lower ones. A sputtered or ALD film isn't made so, and its structure may differ.", "known_errors": "The following tests are of the same methods in amorphous In–Ga–Zn oxides, and not in this film. In six cells of different compositions, r²SCAN's search went on with more starts at every O and about 70% more hops, but within its limits on which minima it pairs. That moved the barrier by at most 0.04 eV (3%), and D at 300 °C by at most 0.4 of a decade. An anneal by a learned potential, of 32 ps at up to 900 K, then led to a deeper site in two, by 0.12 and 0.18 eV (9 and 15% of the barrier, and about a decade in D), or in all six, by up to 0.5, if changes that span the cell count. In 14 cells the lowest site and the two weightiest saddles were converged again in a cell eight times as large, in r²SCAN at the lower cutoff and with no new search. The heights of 27 saddles moved by 0.12 eV (root mean square; 9% of the mean barrier), and by up to 0.3, while 1 didn't converge. None of those cells was of lowered density. Some of a site's depth in a hybrid may be a gain of the film's that r²SCAN lacks. The remaining tests were of single hops in such films. At the full cutoff and with opposite finite differences, 12 hops' r²SCAN prefactors moved by 0.08 of a decade (root mean square; 20%), but the harmonic approximation itself wasn't tested. At the same structures, 31 r²SCAN barriers differed in VASP by 0.05 eV (root mean square; 6%). Against the RPA at the same structures, 36 barriers of defects with H were on average 12% lower in r²SCAN, and 7 to 8% in HSE06 and DD-PBE0, while HISS's scattered by 12%. For 24 of bare vacancies, the root mean square difference was 5% in HSE06 and DD-PBE0, 10% in r²SCAN and 14% in HISS.", "lab_check": "Nothing that this method gives for defects in this film has been checked against measurements. Against six measured amorphous oxides with Sn or Mg, HSE06's gaps were on average 31% too narrow, and HISS's and DD-PBE0's 12 and 15% off (root mean squares). What follows is of the same method in oxides of In, Ga and Zn alone. For H⁺ in crystalline In₂O₃, HSE06's diffusivity at 450 °C was 6 times the measured one, within our bar of 30 times, but its activation energy was 44% (0.21 eV) too high, which misses our bar of 25%. In amorphous InGaZnO₄, HSE06's diffusivity (a geometric mean of eight cells) was off from four measured ones by a factor of 12 (from the logarithms' root mean square), within the bar of 30, being about 12 times too low at 100 °C and 19 times too high at 400. Its activation energy was 54% (0.44 eV) over the slope through those four, which misses the bar of 25%, and the other methods' were 46 to 68% over. The search was widened after the first comparison, in which HSE06 had a factor of 14 and 61%. The four are from one study, by way of a later paper's figure, of films rich in H whose ratio we took to be 1:1:1, and don't lie on one line: deuterium's slope up to 200 °C is 0.89 eV, and H's from 300 °C is 1.29. In crystalline ZnO, where we set no bar as measured slopes disagree, HSE06's diffusivity at 300 °C was about 85 times two measured ones, which traps may lower. Models of films' anneals and transistors' drift that were built on like calculations have missed their tests against measurements.", "cell": {"name": "cell 4", "atoms": "In50 Hf10 O95", "side_Å": 12.74, "film's_density_g/cm³": 7.47, "defects_per_cm³": "5e+20"}, "search": "426 relaxations and 368 tried hops (8 of them in the last stage) gave 280 minima and 290 saddles that were kept. Of those, 5 sites and 17 tops were converged at 540 eV and kept, which in r²SCAN at 300 °C have 99% of the defect's time and 75% of the resistance. The main ones are given.", "lowest_sites": [{"site": "O 95 (In2Hf)", "hydrogen": [{"nearest_O_Å": 0.976, "next_O_Å": 1.93, "between_those_O_Å": 2.8, "nearest_O's_metals": "In at 2.31 Å (6 O), Hf at 2.34 Å (7 O), In at 2.43 Å (6 O)", "Bader_charge_e": 0.58}], "film's_change": {"furthest_move": "In by 0.28 Å"}, "over_the_lowest_eV": {"r²SCAN": 0.0, "HSE06": 0.08, "DD-PBE0": 0.08, "HISS": 0.13, "HSE06, relaxed": 0.1}, "share_of_the_defect's_time_in_r²SCAN": {"100 °C": "66%", "400 °C": "60%"}}, {"site": "O 98 (In3)", "hydrogen": [{"nearest_O_Å": 0.995, "next_O_Å": 1.56, "between_those_O_Å": 2.55, "nearest_O's_metals": "In at 2.08 Å (5 O), In at 2.12 Å (5 O)", "Bader_charge_e": 0.63}], "film's_change": {"furthest_move": "O by 0.50 Å", "bonds_broken": "1 In–O"}, "over_the_lowest_eV": {"r²SCAN": 0.0, "HSE06": 0.0, "DD-PBE0": 0.0, "HISS": 0.0, "HSE06, relaxed": 0.0}, "share_of_the_defect's_time_in_r²SCAN": {"100 °C": "33%", "400 °C": "30%"}}], "lowest_way_across_in_r²SCAN": {"steps": 24, "sites": "O 93 (In2Hf), O 84 (In3), O 77 (InHf2), O 121 (In3), O 87 (In3), O 105 (In2Hf), O 144 (In3), O 81 (In4), O 120 (In4), O 110 (In3), O 99 (In3Hf), O 153 (In4), O 89 (In4), O 68 (In3Hf), O 135 (In3), O 93 (In2Hf)"}, "limiting_steps": [{"step": "the proton moves to another O", "top": "a saddle", "sites": ["In3", "In4"], "H_moves_Å": 3.19, "film's_change": {"furthest_move": "In by 0.95 Å", "move_over_0.5_Å": "2 In and 3 O", "bonds_broken": "4 In–O", "bonds_made": "5 In–O"}, "hydrogen": [{"nearest_O_Å": 1.175, "next_O_Å": 1.25, "between_those_O_Å": 2.37, "nearest_O's_metals": "In at 2.12 Å (5 O), In at 2.24 Å (5 O), In at 2.25 Å (6 O)", "Bader_charge_e": 0.6}], "atoms_within_3.5_Å_of_the_moving_H_xyz": "H 0.00 0.00 0.00; O -0.78 0.00 -0.88; O 1.04 0.37 0.58; In 1.24 0.32 -1.83; In -0.12 0.82 2.32; In -1.34 2.16 -0.74; In 2.06 -1.45 1.01; O 0.43 -2.73 0.60; O -1.04 2.34 1.29; O -1.67 -0.76 2.27; O 2.53 -1.09 -0.99; In -2.14 -1.29 -1.86; O 0.24 2.22 -2.26; O 0.88 -1.14 2.89", "imaginary_wavenumber_cm⁻¹": 803, "over_the_lowest_site_eV": {"r²SCAN": 1.29, "HSE06": 1.42, "DD-PBE0": 1.42, "HISS": 1.63, "HSE06, relaxed": 1.44}, "prefactor_from_r²SCAN's_lowest_site_THz": {"100 °C": 270.0, "200 °C": 110.0, "300 °C": 67.0, "400 °C": 47.0}, "share_of_the_network's_resistance_in_r²SCAN": {"100 °C": "31%", "400 °C": "10%"}}, {"step": "the proton moves to another O", "top": "a saddle", "sites": ["In3", "In2Hf"], "H_moves_Å": 2.69, "film's_change": {"furthest_move": "In by 0.36 Å"}, "hydrogen": [{"nearest_O_Å": 1.15, "next_O_Å": 1.33, "between_those_O_Å": 2.43, "nearest_O's_metals": "Hf at 2.09 Å (6 O), In at 2.25 Å (6 O), In at 2.49 Å (6 O)", "Bader_charge_e": 0.6}], "atoms_within_3.5_Å_of_the_moving_H_xyz": "H 0.00 0.00 0.00; O 0.34 -1.07 -0.25; O -0.78 0.94 0.51; In -1.79 -1.03 0.43; In 2.31 0.44 -0.37; In -0.01 0.89 2.54; O 1.34 1.86 -1.43; O 1.93 0.81 1.76; O -1.32 -0.87 2.59; In -1.28 2.67 -0.71; Hf 1.35 -2.90 -0.17; O -1.33 1.50 -2.51; O -2.96 -0.47 -1.27; O 2.94 -1.53 0.27", "imaginary_wavenumber_cm⁻¹": 857, "over_the_lowest_site_eV": {"r²SCAN": 1.28, "HSE06": 1.35, "DD-PBE0": 1.35, "HISS": 1.47, "HSE06, relaxed": 1.37}, "prefactor_from_r²SCAN's_lowest_site_THz": {"100 °C": 180.0, "200 °C": 72.0, "300 °C": 42.0, "400 °C": 29.0}, "share_of_the_network's_resistance_in_r²SCAN": {"100 °C": "16%", "400 °C": "5%"}, "sets_the_barrier_in": ["r²SCAN"]}, {"step": "the proton moves to another O", "top": "a saddle", "sites": ["In3", "In3Hf"], "H_moves_Å": 0.55, "film's_change": {"furthest_move": "O by 0.52 Å", "move_over_0.5_Å": "1 O", "bonds_broken": "1 Hf–O"}, "hydrogen": [{"nearest_O_Å": 1.141, "next_O_Å": 1.3, "between_those_O_Å": 2.43, "nearest_O's_metals": "In at 2.11 Å (5 O), In at 2.15 Å (5 O), In at 2.34 Å (6 O)", "Bader_charge_e": 0.6}], "atoms_within_3.5_Å_of_the_moving_H_xyz": "H 0.00 0.00 0.00; O -0.30 0.93 0.59; O 0.40 -0.88 -0.87; In -0.12 1.56 -1.65; In 1.69 1.29 1.22; In -0.34 -2.45 0.28; O 1.91 1.51 -0.85; O -1.31 -1.47 1.72; In -2.20 0.36 1.41; O -2.02 0.79 -1.76; In 2.42 -0.54 -1.36; O 3.06 -0.35 0.91; O -2.27 -2.51 -0.84", "imaginary_wavenumber_cm⁻¹": 426, "over_the_lowest_site_eV": {"r²SCAN": 1.2, "HSE06": 1.22, "DD-PBE0": 1.23, "HISS": 1.29, "HSE06, relaxed": 1.24}, "prefactor_from_r²SCAN's_lowest_site_THz": {"100 °C": 110.0, "200 °C": 63.0, "300 °C": 44.0, "400 °C": 34.0}, "share_of_the_network's_resistance_in_r²SCAN": {"100 °C": "3%", "400 °C": "14%"}}, {"step": "the proton moves to another O", "top": "a saddle", "sites": ["In3", "In2Hf"], "H_moves_Å": 1.92, "film's_change": {"furthest_move": "O by 0.52 Å", "move_over_0.5_Å": "2 O"}, "hydrogen": [{"nearest_O_Å": 1.123, "next_O_Å": 1.37, "between_those_O_Å": 2.47, "nearest_O's_metals": "In at 2.15 Å (5 O), In at 2.19 Å (6 O), Hf at 2.29 Å (6 O)", "Bader_charge_e": 0.6}], "atoms_within_3.5_Å_of_the_moving_H_xyz": "H 0.00 0.00 0.00; O 0.17 -0.90 -0.64; O 0.16 1.16 0.72; In 0.96 0.53 -2.04; In 1.45 -1.82 0.89; In -0.59 0.22 2.44; O -0.32 -1.71 1.99; In 2.10 2.00 0.65; O 2.81 -0.04 1.06; O -2.64 0.23 1.50; Hf -1.01 -2.80 -1.16; O 1.42 2.47 -1.55; O -0.84 0.79 -3.09", "imaginary_wavenumber_cm⁻¹": 533, "over_the_lowest_site_eV": {"r²SCAN": 1.21, "HSE06": 1.34, "DD-PBE0": 1.34, "HISS": 1.56, "HSE06, relaxed": 1.35}, "prefactor_from_r²SCAN's_lowest_site_THz": {"100 °C": 250.0, "200 °C": 120.0, "300 °C": 74.0, "400 °C": 53.0}, "share_of_the_network's_resistance_in_r²SCAN": {"100 °C": "9%", "400 °C": "8%"}, "sets_the_barrier_in": ["HISS"]}, {"step": "the proton moves to another O", "top": "a saddle", "sites": ["In2Hf", "In3Hf"], "H_moves_Å": 2.11, "film's_change": {"furthest_move": "O by 0.48 Å", "bonds_broken": "1 In–O", "bonds_made": "1 In–O"}, "hydrogen": [{"nearest_O_Å": 1.137, "next_O_Å": 1.28, "between_those_O_Å": 2.38, "nearest_O's_metals": "In at 2.13 Å (6 O), In at 2.36 Å (6 O), Hf at 2.36 Å (6 O), In at 2.46 Å (5 O)", "Bader_charge_e": 0.58}], "atoms_within_3.5_Å_of_the_moving_H_xyz": "H 0.00 0.00 0.00; O 0.56 -0.89 -0.43; O -0.63 0.73 0.85; Hf 0.41 -0.69 1.92; In -0.58 0.64 -1.99; O 1.14 1.72 -1.42; O -1.01 -2.27 1.24; O 2.38 0.01 1.69; O -1.57 -1.20 -2.17; In -0.91 -2.67 -0.92; O -2.58 1.10 -1.25; In 2.31 -1.38 -1.55; In -2.61 1.46 1.02; In 3.03 1.65 0.55", "imaginary_wavenumber_cm⁻¹": 558, "over_the_lowest_site_eV": {"r²SCAN": 1.27, "HSE06": 1.37, "DD-PBE0": 1.37, "HISS": 1.5, "HSE06, relaxed": 1.39}, "prefactor_from_r²SCAN's_lowest_site_THz": {"100 °C": 190.0, "200 °C": 90.0, "300 °C": 57.0, "400 °C": 41.0}, "share_of_the_network's_resistance_in_r²SCAN": {"100 °C": "1%", "400 °C": "1%"}, "sets_the_barrier_in": ["HSE06", "DD-PBE0", "HSE06, relaxed"]}], "long-range_barrier_eV": {"r²SCAN": 1.28, "HSE06": 1.37, "DD-PBE0": 1.37, "HISS": 1.56, "HSE06, relaxed": 1.39}, "its_range_across_methods": {"eV": 0.28, "percent_of_their_mean": 20}, "that_barrier_plus_the_lowest_site's_formation_energy_eV": {"r²SCAN": 0.06, "HSE06": 0.19, "DD-PBE0": 0.48, "HISS": 0.6, "HSE06, relaxed": 0.21}, "level_(+1/−1)_between_the_lowest_forms,_with_H⁻_alone_at_−1,_from_the_conduction_edge_eV": {"r²SCAN": 0.81, "HSE06": 0.79, "DD-PBE0": 0.49, "HISS": 0.55, "HSE06, relaxed": 0.77}, "that_level_with_the_lower_of_H⁻_and_a_hydroxyl_beside_two_trapped_electrons_eV": {"r²SCAN": 0.28, "HSE06": 0.2, "DD-PBE0": -0.11, "HISS": -0.01, "HSE06, relaxed": 0.18}, "methods_agree_on_that_one's_sign": false, "diffusivity": {"100 °C": {"log10_of_D_in_cm²/s": {"r²SCAN": -17.3, "HSE06": -18.4, "DD-PBE0": -18.4, "HISS": -20.5, "HSE06, relaxed": -18.6}, "range_in_decades": 3.2, "log10_of_D_at_the_edge": {"r²SCAN": -17.3, "HSE06": -18.4, "DD-PBE0": -21.3, "HISS": -21.0, "HSE06, relaxed": -18.6}, "proton's_over_deuteron's_in_r²SCAN": 2.8}, "200 °C": {"log10_of_D_in_cm²/s": {"HSE06": -14.8, "DD-PBE0": -14.7, "HISS": -16.4, "HSE06, relaxed": -14.9}, "range_in_decades": 2.4, "log10_of_D_at_the_edge": {"HSE06": -14.8, "DD-PBE0": -17.0, "HISS": -16.8, "HSE06, relaxed": -14.9}, "proton's_over_deuteron's_in_r²SCAN": 2.1}, "300 °C": {"log10_of_D_in_cm²/s": {"r²SCAN": -11.8, "HSE06": -12.4, "DD-PBE0": -12.4, "HISS": -13.7, "HSE06, relaxed": -12.5}, "range_in_decades": 1.9, "log10_of_D_at_the_edge": {"r²SCAN": -11.8, "HSE06": -12.4, "HSE06, relaxed": -12.5}, "proton's_over_deuteron's_in_r²SCAN": 1.7}, "400 °C": {"log10_of_D_in_cm²/s": {"r²SCAN": -10.2, "HSE06": -10.7, "DD-PBE0": -10.7, "HISS": -11.7, "HSE06, relaxed": -10.8}, "range_in_decades": 1.5, "log10_of_D_at_the_edge": {"r²SCAN": -10.2, "HSE06": -10.7, "DD-PBE0": -12.1, "HISS": -12.1, "HSE06, relaxed": -10.8}, "proton's_over_deuteron's_in_r²SCAN": 1.6}}, "Arrhenius_fit_of_D": {"activation_energy_eV": {"r²SCAN": 1.18, "HSE06": 1.28, "DD-PBE0": 1.28, "HISS": 1.46, "HSE06, relaxed": 1.3}, "log10_of_D0_in_cm²/s": {"r²SCAN": -1.4, "HSE06": -1.1, "DD-PBE0": -1.1, "HISS": -0.8, "HSE06, relaxed": -1.0}}, "notes": ["The defect was undone at 56 minima of charge +1, and the film gained under 0.05 eV at each.", "At 1 of these sites and saddles the modes failed, or didn't suit a minimum or a saddle, so the others' stand in."], "run_times": ["rough r²SCAN relaxations of a search, in our DFT code, 62 runs (155 atoms): 33 to 454 s each on 4 vCPUs (AMD EPYC, Intel Xeon).", "rough r²SCAN searches for saddles, from guesses or nudged elastic bands, with their descents, in our DFT code, 365 runs (156 atoms): 108 to 2,467 s each on 4 vCPUs (AMD EPYC, AMD EPYC 9755, Intel Xeon).", "r²SCAN relaxation and single point, in our DFT code, 5 runs (156 atoms): 290 to 1,071 s each on 8 vCPUs (AMD EPYC, Intel Xeon).", "single points in HSE06, DD-PBE0, HISS, with the search for lower states, in our DFT code, 22 runs (156 atoms): 44 to 81 s each on one H100.", "HSE06 relaxation and single point, in our DFT code, 5 runs (156 atoms): 24 to 35 s each on one H100.", "the whole cell's rough r²SCAN force constants, by finite differences, in our DFT code, 22 runs (156 atoms): 127 to 175 s each on one H100.", "r²SCAN saddle search and single point, in our DFT code, 17 runs (156 atoms): 248 to 1,543 s each on 8 vCPUs (AMD EPYC, Intel Xeon).", "HSE06 saddle search and single point, in our DFT code, 17 runs (156 atoms): 30 to 53 s each on one H100.", "the molecule H₂ in each method, in our DFT code (2 atoms): 69 s on one H200."]}